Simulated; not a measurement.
{"film": "amorphous SiO₂ of low density", "guest": "La", "method": "Plane-wave PAW DFT in our DFT code, at Γ, in fixed periodic cells with one added atom of the guest. Many starts were proposed by a learned potential, and r²SCAN found every structure here, with a cutoff of 330 eV, coarse grids and a held total spin. Energies are single points at those structures, with a free spin and the program's search for lower electronic states, in r²SCAN, r²SCAN+rVV10 and PBEsol at 570 eV, and in HSE06 and DD-PBE0 at 510 eV. (The cutoffs are smooth, and the program's warnings quote their upper ends, 10% higher.) Another method may prefer another site, spin or path than r²SCAN's. DD-PBE0 is PBE0 with 1/ε∞ of exact exchange, here 0.51. A full shell with a wide gap was tested for a magnetic state only in r²SCAN. There is no spin–orbit coupling, and no thermal or zero-point term. A cell's highest filled and lowest empty Kohn–Sham levels are given where they lie at the guest, shifted for its images, which can put them outside the gap.", "cells": "The film is modelled by 5 periodic cells, with no surface, which were chosen from 12 for a low energy and a wide gap. Each was built from chosen groups, with no dangling bond, by Wooten, Winer and Weaire's bond switching on our own rough springs, at a chosen 1.8 g/cm³, so its chemistry is assumed, and a deposited film has more defects. The learned potential PET-MAD-S 1.6 then relaxed each, with or without a brief anneal, and kept whichever of 60 or more local disturbances lowered it, and r²SCAN+rVV10 relaxed it to zero stress. This record uses 2 of them.", "check_against_measurements": "We found no measured energy of solution or charge level to check these against. Ten ions' bonds in silica, two silicate glasses and As₂Se₃ were a mean of 3.7% from those in X-ray absorption, and mostly too long, which missed our mark of 3%. The measured ions have compensating charges nearby, which these lack, and six are in a glass of another composition.", "known_errors": "Cells scatter by a median 0.14 eV, and in 10 trials another seed's first search moved the stablest energy by a mean of 0.15 eV (each about 6% of a typical one), and at worst by 0.65 eV. In cells four times as large, 9 energies at charge +1 moved by a mean of 0.02 eV (about 1%), 16 at +2 by 0.10 eV (2%), and 10 at higher charges by 0.25 eV (5%), and at worst by 0.53 eV. About a tenth of charged sites have a potential that is centred away from the guest, and can be further off. VASP's r²SCAN, at the same structures, differed from 21 energies of solution by a mean of 0.04 eV (1.5%). A search twice as hard found a site over 0.1 eV lower for 16 of 81 charges, and ended that much higher for 3. Real films have rarer and deeper sites, and other defects, than a few small cells do, and their density may differ.", "film_alone": {"atoms_in_a_cell": {"Si": 36, "O": 72}, "density_g_per_cm3": 1.97, "r²SCAN_permittivity_at_Γ_as_a_median_of_three_cells": {"static": 3.31, "optical": 1.98}, "gap_at_Γ_eV": {"r²SCAN": 6.48, "r²SCAN+rVV10": 6.36, "PBEsol": 5.73, "HSE06": 7.53, "DD-PBE0": 10.99}}, "definitions": "An energy of solution is that of moving one atom from its own crystal (fcc La, relaxed in each semilocal method on a dense mesh), or from the vacuum, to the lowest site found in a cell. Any electrons go to or from the middle of that method's gap. A real contact sets another Fermi level, and each eV higher adds the charge × 1 eV, so a negative energy needn't mean that the metal dissolves. A charge is the whole cell's, and needn't be the guest's oxidation state. Its images are corrected by Kumagai and Oba's scheme. Charges from 0 to +2 were tried. A learned potential relaxed over 100 starts in a cell, in its voids and its bonds, and at each charge r²SCAN relaxed the lowest few and some others. The guest replaces no atom, so a slow reaction with the film could end lower. A charge has values only if r²SCAN leaves no loose electron, hole or spin in the film in at least half of the cells, though the film's own bonds may take up or give a pair of electrons. A level under 0 or over the gap lies in a band. Two of the film's atoms count as bonded up to 0.33 Å over their covalent radii's sum, unless both are Si, Ge, B or P and they share two or more N, O or C neighbours. A bond is listed as broken or made only if their distance also changes by over 0.5 Å, and a metal's contacts with metals, Si or Ge aren't listed.", "stablest_charge_at_mid-gap": {"r²SCAN": "+1", "r²SCAN+rVV10": "+1", "PBEsol": "+1", "HSE06": "+1", "DD-PBE0": "+1"}, "its_mean_energy_of_solution_eV": {"from_its_crystal": {"r²SCAN": -1.33, "r²SCAN+rVV10": -1.51, "PBEsol": -1.14}, "from_the_free_atom": {"r²SCAN": -5.26, "r²SCAN+rVV10": -5.73, "PBEsol": -5.88, "HSE06": -5.35, "DD-PBE0": -5.58}}, "references'_moments_μB": {"the_free_atom": {"r²SCAN": 3.0, "r²SCAN+rVV10": 3.0, "PBEsol": 1.0, "HSE06": 1.0, "DD-PBE0": 3.0}}, "mean_charge_levels_over_the_valence_edge_eV": {"r²SCAN": {"+2/+1": 2.01, "+1/0": 4.92}, "r²SCAN+rVV10": {"+2/+1": 1.99, "+1/0": 4.92}, "PBEsol": {"+2/+1": 1.37, "+1/0": 4.66}, "HSE06": {"+2/+1": 2.78, "+1/0": 5.84}, "DD-PBE0": {"+2/+1": 5.14, "+1/0": 8.1}}, "methods_agree_on": {"the_stablest_charge": true, "the_sign_from_its_crystal": true, "the_sign_from_the_free_atom": true}, "by_charge": {"0": {"mean_from_its_crystal_eV": {"r²SCAN": 0.35, "r²SCAN+rVV10": 0.23, "PBEsol": 0.66}, "mean_from_the_free_atom_eV": {"r²SCAN": -3.58, "r²SCAN+rVV10": -3.98, "PBEsol": -4.08, "HSE06": -3.27, "DD-PBE0": -2.97}, "r²SCAN_lowest_sites": {"cell 1": {"from_its_crystal_eV": 0.49, "film's_bonds_changed": {"broken": {"Si–O": 2}}, "neighbours_Å": "O 2.16, O 2.17, O 2.50, O 2.75, O 2.76", "guest's_Bader_charge_e": 2.1, "cell's_moment_μB": 1.0, "guest's_Hirshfeld_moment_μB": 0.24, "highest_filled_level": {"over_the_film's_valence_edge_eV": 4.37, "share_on_the_guest": 0.16}, "lowest_empty_level": {"over_the_film's_valence_edge_eV": 6.0, "share_on_the_guest": 0.29}, "atoms_within_3.6_Å_of_the_guest_xyz": "O -1.26 -0.75 -1.59; O 1.13 1.73 -0.65; O 0.78 -2.35 0.33; O 1.73 -1.15 -1.80; O -1.33 1.65 1.77; Si 2.40 -1.85 -0.33; Si 0.06 -3.09 1.57; Si -0.30 1.70 3.07; O 1.13 2.21 2.55; O -3.45 0.56 0.71; Si -1.76 -0.57 -3.07"}, "cell 2": {"from_its_crystal_eV": 0.21, "film's_bonds_changed": {"broken": {"Si–O": 2}}, "neighbours_Å": "O 2.16, O 2.18, O 2.54, O 2.75, O 2.91, O 2.99, O 2.99, O 3.29", "guest's_Bader_charge_e": 2.13, "cell's_moment_μB": 1.0, "guest's_Hirshfeld_moment_μB": 0.22, "highest_filled_level": {"over_the_film's_valence_edge_eV": 4.36, "share_on_the_guest": 0.14}, "lowest_empty_level": {"over_the_film's_valence_edge_eV": 6.02, "share_on_the_guest": 0.25}, "atoms_within_3.6_Å_of_the_guest_xyz": "O 1.26 -1.29 1.19; O -1.90 -0.87 0.65; O -0.51 2.31 0.94; O -0.60 1.52 -2.21; O -0.34 0.58 2.83; O -1.68 -1.40 -2.05; O 0.37 -2.68 -1.28; Si 0.59 1.94 2.31; O 1.36 -0.06 -2.99; O -2.53 2.37 -0.64; Si -1.18 -2.92 -1.73; O 3.29 -0.42 -1.40"}}}, "+1": {"mean_from_its_crystal_eV": {"r²SCAN": -1.33, "r²SCAN+rVV10": -1.51, "PBEsol": -1.14}, "mean_from_the_free_atom_eV": {"r²SCAN": -5.26, "r²SCAN+rVV10": -5.73, "PBEsol": -5.88, "HSE06": -5.35, "DD-PBE0": -5.58}, "r²SCAN_lowest_sites": {"cell 1": {"from_its_crystal_eV": -1.27, "charge_correction_in_that_eV": 0.48, "film's_bonds_changed": {"broken": {"Si–O": 1}}, "neighbours_Å": "O 2.10, O 2.47, O 2.52, O 2.77, O 2.81, O 2.84, O 3.15, O 3.21", "guest's_Bader_charge_e": 2.26, "cell's_moment_μB": 0, "highest_filled_level": {"over_the_film's_valence_edge_eV": 1.59, "share_on_the_guest": 0.01}, "lowest_empty_level": {"over_the_film's_valence_edge_eV": 4.16, "share_on_the_guest": 0.95}, "atoms_within_3.6_Å_of_the_guest_xyz": "O 1.60 1.35 -0.21; O -0.59 -1.88 -1.48; O 0.90 -2.31 0.47; O -0.70 0.40 -2.65; O -0.96 1.53 2.15; O 1.87 -1.29 -1.71; O -2.96 0.35 1.03; O -1.19 2.83 -0.93; Si 1.02 -2.77 -1.30; Si -1.16 -1.19 -2.82"}, "cell 2": {"from_its_crystal_eV": -1.39, "charge_correction_in_that_eV": 0.5, "film's_bonds_changed": {"broken": {"Si–O": 1}}, "neighbours_Å": "O 2.12, O 2.41, O 2.52, O 2.65, O 2.68, O 2.85, O 3.33", "guest's_Bader_charge_e": 2.25, "cell's_moment_μB": 0, "highest_filled_level": {"over_the_film's_valence_edge_eV": 1.73, "share_on_the_guest": 0.01}, "lowest_empty_level": {"over_the_film's_valence_edge_eV": 4.44, "share_on_the_guest": 0.92}, "atoms_within_3.6_Å_of_the_guest_xyz": "O -1.65 -0.88 1.00; O 1.72 0.56 1.59; O -0.23 2.24 1.12; O -0.37 1.60 -2.08; O -1.52 -1.34 -1.76; O 0.47 -2.65 -0.93; O -0.22 0.62 3.10; Si 0.81 1.85 2.57; O -2.23 2.40 -0.43; O 1.62 0.17 -2.90; O 1.61 -2.04 2.14; Si -1.06 -2.89 -1.46; Si 2.53 -0.70 2.26; Si -1.96 2.13 -2.01; Si -1.68 2.99 1.01"}}}, "+2": {"mean_from_its_crystal_eV": {"r²SCAN": -0.1, "r²SCAN+rVV10": -0.32, "PBEsol": 0.36}, "mean_from_the_free_atom_eV": {"r²SCAN": -4.03, "r²SCAN+rVV10": -4.54, "PBEsol": -4.39, "HSE06": -4.37, "DD-PBE0": -5.23}, "r²SCAN_lowest_sites": {"cell 1": {"from_its_crystal_eV": 0.02, "charge_correction_in_that_eV": 1.88, "film's_bonds_changed": "none", "neighbours_Å": "O 2.62, O 2.66, O 2.66, O 2.67, O 2.74", "guest's_Bader_charge_e": 1.72, "cell's_moment_μB": 1.0, "guest's_Hirshfeld_moment_μB": 0.88, "highest_filled_level": {"over_the_film's_valence_edge_eV": 2.05, "share_on_the_guest": 0.8}, "lowest_empty_level": {"over_the_film's_valence_edge_eV": 2.52, "share_on_the_guest": 0.96}, "atoms_within_3.6_Å_of_the_guest_xyz": "O -2.38 0.76 -0.78; O 1.44 -0.04 2.23; O -1.67 1.53 1.39; O 1.53 -1.38 -1.70; O 1.80 -1.94 0.70; Si 2.59 -1.20 1.93; Si -3.10 1.45 0.55; Si 2.46 -2.36 -0.76; O 0.38 -0.15 -3.55"}, "cell 2": {"from_its_crystal_eV": -0.23, "charge_correction_in_that_eV": 1.79, "film's_bonds_changed": {"broken": {"Si–O": 1}}, "neighbours_Å": "O 2.12, O 2.51, O 2.54, O 2.55, O 2.65, O 2.86, O 3.03", "guest's_Bader_charge_e": 2.27, "cell's_moment_μB": 1.0, "guest's_Hirshfeld_moment_μB": 0.01, "highest_filled_level": {"over_the_film's_valence_edge_eV": -0.39, "share_on_the_guest": 0.01}, "lowest_empty_level": {"over_the_film's_valence_edge_eV": 2.46, "share_on_the_guest": 0.05}, "atoms_within_3.6_Å_of_the_guest_xyz": "O -1.58 -0.60 1.28; O 1.48 0.67 1.92; O -0.49 1.74 -1.79; O -1.66 -1.24 -1.49; O 0.35 -2.53 -0.68; O -0.36 2.43 1.46; O 1.46 0.32 -2.63; Si -1.20 -2.81 -1.20; Si 0.57 1.84 2.71; O 1.52 -1.93 2.43; O -2.33 2.55 -0.15; O 3.36 0.05 -0.96; Si 0.63 1.67 -3.02; Si -2.08 2.27 -1.73; Si 2.40 -0.59 2.57"}}}}, "doubts": ["The cells are too small for a higher charge, which may be stabler."], "run_times": ["the guest's starting places, by geometry alone, 2 runs: 14 s each on 4 vCPUs (Intel Xeon).", "relaxations with a learned potential, and not DFT, 12 runs (109 atoms): 7 to 34 s each on one shared H100.", "relaxations at each charge, in r²SCAN at the searches' cutoff, in our DFT code, 2 runs (109 atoms): 1,955 to 3,925 s each on 16 vCPUs (Intel Xeon, Intel Xeon 6975P-C).", "single points in r²SCAN, then r²SCAN+rVV10, then PBEsol, with the search for lower states, in our DFT code, 8 runs (108 to 109 atoms): 68 to 336 s each on 8 vCPUs (AMD EPYC, AMD EPYC 9755, Intel Xeon).", "single points in HSE06, then DD-PBE0, with the search for lower states, in our DFT code, 2 runs (108 atoms): 13 to 14 s each on one H200.", "single points in HSE06, then DD-PBE0, with the search for lower states, in our DFT code, 6 runs (109 atoms): 23 to 36 s each on one H100.", "relaxations of the film with the guest taken out, in r²SCAN at the searches' cutoff, in our DFT code, 2 runs (108 atoms): 310 to 370 s each on 4 vCPUs (AMD EPYC 9755).", "the free atom in r²SCAN, in our DFT code (1 atoms): 119 s on 8 vCPUs (AMD EPYC).", "the free atom in r²SCAN+rVV10, in our DFT code (1 atoms): 150 s on 8 vCPUs (AMD EPYC).", "the free atom in PBEsol, in our DFT code (1 atoms): 238 s on 8 vCPUs (AMD EPYC).", "the free atom in HSE06, in our DFT code (1 atoms): 66 s on 8 vCPUs (AMD EPYC).", "the free atom in DD-PBE0, in our DFT code (1 atoms): 1,334 s on 8 vCPUs (Intel Xeon).", "the guest's own crystal, relaxed in r²SCAN, in our DFT code (1 atoms): 37 s on 8 vCPUs (AMD EPYC).", "the guest's own crystal, relaxed in r²SCAN+rVV10, in our DFT code (1 atoms): 22 s on 8 vCPUs (AMD EPYC).", "the guest's own crystal, relaxed in PBEsol, in our DFT code (1 atoms): 11 s on 8 vCPUs (AMD EPYC)."]}